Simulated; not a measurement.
{"formula": "YAgAu4Al2", "space_group": "R-3m", "property": "plasma frequency and Fermi velocity", "method": {"name": "r²SCAN", "program": "The DFT code and BoltzTraP2 26.3.1", "known_error": "In our tests on 28 metals, its plasma frequencies missed the measured ones by 13% in the median and were mostly too high, most of all in the magnets Fe and FeSn, at 1.7 and 2.6 times the measured."}, "notes": ["BoltzTraP2 interpolated the bands from 438 irreducible k-points. The sums over the Fermi surface are at 300 K, without spin–orbit coupling. The plasma frequency is Drude's, unscreened. All electrons are taken to have one mean free path λ, which isn't calculated. Correlations that make electrons heavier are left out."], "structure": {"cell": {"a": 4.385, "c": 27.271}, "sites": [["Y", "3a", 0, 0, 0], ["Ag", "3b", 0, 0, 0.5], ["Au", "6c", 0, 0, 0.1212], ["Au", "6c", 0, 0, 0.3945], ["Al", "6c", 0, 0, 0.2403]], "relaxed_in": "r²SCAN", "starting_structure": "a calculated one from the Alexandria database"}, "values": {"plasma_frequency_eV": 5.76, "rms_fermi_velocity_1e5_m_per_s": 8.3, "resistivity_times_mean_free_path_1e-16_ohm_m2": 12.8, "lowest_plasma_frequency_eV": 4.23, "highest_plasma_frequency_eV": 6.39, "resistivity_times_mean_free_path_along_best_axis_1e-16_ohm_m2": 10.8, "resistivity_times_mean_free_path_along_worst_axis_1e-16_ohm_m2": 20.0}, "ground_state": {"method": "r²SCAN", "program": "dft", "energy_above_hull_meV_per_atom": 95, "magnetic_order": "none"}, "notes_on_the_results": {"notes": ["The plasma frequency is 6.39 eV in the ab plane and 4.23 along c, with a root mean square of 5.76. On their own k-mesh, these sums have 0.35 states per eV and atom at the Fermi level.", "The resistivity times λ is 10.8 × 10⁻¹⁶ Ω m² in the ab plane and 20.0 along c, with a harmonic mean of 12.8."]}, "run_times": {"this_property": ["r²SCAN single point with band energies (8 atoms, 392 k-points, bands at 66 k-points): 15 s on 4 vCPUs (Intel Xeon).", "r²SCAN single point with band energies, 4 runs (8 atoms, 392 k-points): from 5 s (bands at 144 k-points) to 12 s (bands at 438 k-points) on 16 vCPUs, summing to 37 s.", "BoltzTraP2, band interpolation and Boltzmann transport, 3 runs (8 atoms): from 11 s (6 bands, 66 irreducible k-points) to 16 s (7 bands, 438 irreducible k-points) on 4 vCPUs (AMD EPYC), summing to 42 s.", "Together these used 14 vCPU-minutes."]}}